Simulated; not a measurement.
{"formula": "V3W5", "space_group": "Im-3m", "property": "relaxed structure and formation energy", "method": {"name": "r²SCAN", "program": "our DFT code", "known_error": "On alloys and other crystals with few anions or none in our tests, it missed measured formation enthalpies by 0.05 eV per atom and volumes by 1.5% on average. Its competing phases and elements may have used any of our builds. Put on one zero, their energies agreed within 0.13 meV per atom in nine of ten, but about one magnetic run in fifty ended in another state."}, "notes": ["A learned potential took the relaxation's first steps, and DFT finished it. No distortion of lower symmetry was looked for, except any that an order of spins or orbitals brings, so the crystal may be unstable against one.", "The values with spin–orbit coupling rest on a further run, with no atom moved. All the others leave it out. In our tests on six compounds, our DFT code and VASP differed by 0.01 eV per atom on average in the coupling's effect on the formation energy.", "The hull is built from a list of measured and predicted phases of these elements, in the same method. Most of those were relaxed by a learned potential and then loosely by DFT, which in a few left the potential's cell as it was.", "In our tests the cohesive energies of 22 transition metals missed by 0.4 eV per atom on average, and a compound carries its elements' errors in proportion.", "The states at the Fermi level are averaged over about 0.1 eV.", "A label such as W1 counts that element's sites, in the structure's order.", "The formation energy is relative to bcc V and bcc W.", "Our list of phases has no other structure of this formula, so none was compared."], "structure": {"cell": {"a": 6.191}, "sites": [["V", "6b", 0, 0.5, 0.5], ["W", "2a", 0, 0, 0], ["W", "8c", 0.25, 0.25, 0.25]], "relaxed_in": "r²SCAN", "before_relaxation": {"source": "a calculated one from the Alexandria database", "space_group": "Im-3m", "cell": {"a": 6.222}, "sites": [["V", "6b", 0, 0.5, 0.5], ["W", "2a", 0, 0, 0], ["W", "8c", 0.25, 0.25, 0.25]]}}, "values": {"formation_energy_eV_per_atom": -0.086, "energy_above_hull_meV_per_atom": 9, "cohesive_energy_eV_per_atom": 6.82, "band_gap_eV": 0.0, "states_at_fermi_level_per_eV_per_atom": 0.5, "unenhanced_sommerfeld_coefficient_mJ_per_K2_per_mol_of_atoms": 1.18, "density_g_per_cm3": 15.01, "volume_Å3_per_atom": 14.83, "magnetic_order": "none", "formation_energy_with_spin_orbit_eV_per_atom": -0.07, "band_gap_with_spin_orbit_eV": 0.0, "states_at_fermi_level_with_spin_orbit_per_eV_per_atom": 0.49, "dimensions_of_bonding": 3, "is_polar": false, "nearest_neighbours_Å": {"V–W": 2.68, "W–W": 2.68}, "neighbours": {"V": "10 W (8 at 2.68 and 2 at 3.10 Å) and 4 V at 3.10 Å", "W1": "8 W at 2.68 Å and 6 V at 3.10 Å", "W2": "8 W (2 at 2.68 and 6 at 3.10 Å) and 6 V at 2.68 Å"}, "lowest_mixture_of_other_formulas": [{"formula": "VW2", "space_group": "I4/mmm", "share_of_atoms": 0.625, "formation_energy_eV_per_atom": -0.096, "structure_is_from": "OQMD"}, {"formula": "V4W5", "space_group": "C2/m", "share_of_atoms": 0.375, "formation_energy_eV_per_atom": -0.09, "structure_is_from": "OQMD"}], "energy_above_that_mixture_meV_per_atom": 9}, "notes_on_the_results": {"notes": ["The relaxed crystal is itself among the listed phases, one from Alexandria.", "No lower state came from starting with parallel or opposed spins."]}, "run_times": {"relaxation_and_ground_state": ["The learned potential PET-OMat, first guess at the structure, which DFT may not use (8 atoms): 6 s on 4 vCPUs (AMD EPYC).", "Our DFT code, r²SCAN single point, 10 runs: from 5 s (8 atoms, 7×7×7 k-mesh, light settings) to 23 s (16 atoms, 128 k-points, spin-polarised, light settings) on 4 vCPUs (AMD EPYC), summing to 1.7 min.", "Our DFT code, r²SCAN single point (16 atoms, 128 k-points, spin-polarised, light settings): 19 s on 16 vCPUs (AMD EPYC).", "Our DFT code, r²SCAN relaxation (8 atoms, 7×7×7 k-mesh, 4 steps): 7 s on 4 vCPUs (AMD EPYC).", "Our DFT code, r²SCAN single point with band energies (8 atoms, 8×8×8 k-mesh, bands at 72 k-points): 12 s on 4 vCPUs (AMD EPYC).", "Our DFT code, r²SCAN single point with density of states (8 atoms, 6×6×6 k-mesh, 12×12×12 k-mesh for the density of states): 10 s on 4 vCPUs (AMD EPYC).", "Our DFT code, r²SCAN+SOC single point with density of states (8 atoms, 6×6×6 k-mesh, 12×12×12 k-mesh for the density of states): 10 s on 16 vCPUs (AMD EPYC).", "Together these used 17 vCPU-minutes."]}}